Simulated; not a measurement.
{"formula": "Cu2SnTe3", "space_group": "Imm2", "property": "core-level shift in X-ray photoemission", "of": {"line": "Cu 2p", "reference": "copper, in space group 225"}, "method": {"name": "r²SCAN without spin–orbit coupling, with a core electron lifted to the Fermi level on one atom in a supercell of 48 atoms, and the valence electrons relaxed (ΔSCF). Our own script subtracts the reference crystal's result", "program": "VASP 6.6.1", "known_error": "In our tests on 43 lines of metals it missed the measured shifts by 0.3 eV on average, and Pd's and Pt's in intermetallics were about 0.6 too high."}, "notes": ["A positive shift is a higher binding energy than the reference's. The initial-state part is from the level's depth in the ground state, and the screening part is positive where the hole is screened less well than in the reference. Satellites, vibrations and surfaces are left out.", "The level's depth is from the crystal's own cell, and the screening part from two runs of the supercell with the same settings, with the hole and without. There the hole's atom is a species of its own, and the others may have softer PAW files.", "The reference was calculated at its measured structure.", "The remaining notes are on the crystal's structure and ground state.", "r²SCAN+rVV10 puts Cu's and Ag's filled d levels too high, so such a compound's gap is typically 0.6 to 1.1 eV too narrow, and can close."], "values": {"binding_energy_from_the_fermi_level_eV": 932.95, "binding_energy_shift_eV": 0.25, "initial_state_part_eV": -0.46, "screening_part_eV": 0.71, "counted_from": "the Fermi level", "reference_counted_from": "the Fermi level"}, "structure": {"cell": {"a": 4.337, "b": 12.916, "c": 6.045}, "sites": [["Cu", "4d", 0, 0.3297, 0], ["Sn", "2a", 0, 0, 0.0269], ["Te", "2b", 0, 0.5, 0.2202], ["Te", "4d", 0, 0.1801, 0.2776]], "relaxed_in": "r²SCAN+rVV10", "starting_structure": "a calculated one from the Materials Project"}, "ground_state": {"method": "r²SCAN+rVV10", "program": "our DFT code", "energy_above_hull_meV_per_atom": 18, "magnetic_order": "none"}, "run_times": {"this_property": ["VASP, r²SCAN ground state with its core levels, 2 runs: 18 s (1 atom, 26×26×26 k-mesh) and 57 s (6 atoms, 540 k-points) on 16 vCPUs.", "VASP, r²SCAN ΔSCF core-level binding energy from a ground state and a core-hole run, 2 runs: 3.9 min (27 atoms, 4×4×4 k-mesh) and 13 min (48 atoms, 3×3×3 k-mesh) on 16 vCPUs.", "Together these used 4.9 vCPU-hours.", "Its runs, timed or not, include those on its reference."]}}